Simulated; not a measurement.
{"material": "PbI₂ on Mo₀.₂₅W₀.₇₅S₂", "family": "stacked monolayers of unlike semiconductors", "design": {"first": "Mo0.25W0.75S2", "second": "PbI2"}, "what": "The band offsets of one monolayer on another. The barrier for an electron is the second sheet's conduction edge less the first's, and for a hole the first's valence edge less the second's. Where a sheet's two faces are of different elements, the one named last faces the other sheet. A polar sheet's free structure may be given either way up. No sheet's stability was tested. Structures are Cartesian, in Å.", "method": "The programs are VASP 6.6.1 (our patched build r9) and our DFT code, both without spin polarisation. Each free sheet is relaxed in r²SCAN+rVV10 in VASP, within its structure type, after a rough relaxation in PBEsol. Its band edges against the vacuum are from HSE06 in VASP, plus a shift by spin–orbit coupling. Its r²SCAN edges, which are given for comparison, are also VASP's, without the coupling. For Mo₀.₂₅W₀.₇₅S₂, the spin–orbit shift is from r²SCAN in VASP. For PbI₂, the spin–orbit shift is the difference between HSE06's bands with and without the coupling, in our DFT code. That sheet's bands are then interpolated onto a finer k-mesh, with the help of r²SCAN's bands with the coupling, also from our DFT code. A slightly strained common cell gives the spacing, the binding and the dipole that joining makes, which is added to the offsets. The stack is relaxed in r²SCAN+rVV10 in VASP, with no dipole correction. Its binding and dipole are from single points in r²SCAN+rVV10 in our DFT code, with a dipole correction and without spin–orbit coupling. The common cell stands for a twisted or incommensurate stack, on which the spacing and binding depend. The sheets' mixing of states and screening of each other are left out, as are excitons, and an alloy is one ordered cell. The check against measurements used only VASP, with spin–orbit shifts from r²SCAN, so the steps in our DFT code are untested against measurement.", "check_against_measurements": {"summary": "No barrier for electrons was scored against a measurement in this family. Five between dichalcogenides of Mo, W or Pt were missed by 0.07 eV on average (Baranowski 2017, Li 2021, Catanzaro 2023, Zhao 2024, Zhang 2025). The one that was found for another sheet, from MoS₂ into BN, is converted from two measurements for holes that disagree (Xing 2020, Huberich 2026), and the calculation is 1.3 eV under their mean. The barrier for holes failed its check, mostly through doubtful measurements that it missed by up to 2.8 eV, as from WSe₂ into SnS₂ (Zribi 2019). It was 0.4 to 0.5 eV too small into BN from three dichalcogenides (Ulstrup 2019, Sushko 2020, Magorrian 2022), and 0.4 too large from MoSe₂ into PbI₂ (Xiao 2020). From WS₂ into GaS it is 0.97 eV, against 0.58 for stoichiometric GaS and 0.92 for a sulphur-poor film (Lu 2021). The least change below is a guess from those misses. No binding energy was checked.", "properties": {"barrier for electrons": {"bar": "unchecked", "least_change_taken_as_resolved": "0.6 eV"}}, "failed": {"barrier for holes": "an error in a change of 1.12 eV, against a bar of 0.35 and 1.07 for predicting no change, mostly through three doubtful measurements among nine"}}, "caution": "Some of these results are doubtful; see the notes after them.", "first": {"name": "Mo0.25W0.75S2", "formula": "MoW3S8", "structure_type": "trigonal prisms, with the metals ordered in a 2×2 cell", "edges_against_the_facing_vacuum_eV": {"r2SCAN": {"valence": -5.96, "conduction": -4.065}, "HSE06": {"valence": -6.17, "conduction": -3.912}, "HSE06_with_spin_orbit_shift": {"valence": -5.996, "conduction": -3.948}}, "edges_in_this_cell's_zone": ["K", "K"], "gap_eV": 2.048, "least_direct_gap_eV": 2.048, "vacuum_rise_from_far_to_facing_side_eV": -0.0, "before_relaxing": {"symbols": ["S", "Mo", "S", "S", "W", "S", "S", "W", "S", "S", "W", "S"], "cell": [[6.3142, 0.0, 0.0], [-3.1571, 5.468258, 0.0], [0.0, 0.0, 17.153204]], "positions": [[-0.0, 1.822753, 7.0], [0.0, 0.0, 8.576602], [-0.0, 1.822753, 10.153204], [-1.57855, 4.556881, 7.0], [-1.57855, 2.734129, 8.576602], [-1.57855, 4.556881, 10.153204], [3.1571, 1.822753, 7.0], [3.1571, 0.0, 8.576602], [3.1571, 1.822753, 10.153204], [1.57855, 4.556881, 7.0], [1.57855, 2.734129, 8.576602], [1.57855, 4.556881, 10.153204]]}, "relaxed": {"symbols": ["S", "Mo", "S", "S", "W", "S", "S", "W", "S", "S", "W", "S"], "cell": [[6.348721, 0.0, 0.0], [-3.17436, 5.498154, 0.0], [0.0, 0.0, 17.122658]], "positions": [[-0.0, 1.835131, 7.0], [-0.0, 0.0, 8.561329], [-0.0, 1.835131, 10.122658], [-1.58509, 4.580588, 7.0], [-1.58176, 2.752206, 8.561329], [-1.58509, 4.580588, 10.122658], [3.17436, 1.832718, 7.002283], [-0.0, 5.491895, 8.561329], [3.17436, 1.832718, 10.120376], [1.58509, 4.580588, 7.0], [1.58176, 2.752206, 8.561329], [1.58509, 4.580588, 10.122658]]}}, "second": {"name": "PbI2", "formula": "PbI2", "structure_type": "octahedra, like CdI₂", "edges_against_the_facing_vacuum_eV": {"r2SCAN": {"valence": -6.648, "conduction": -3.652}, "HSE06": {"valence": -6.923, "conduction": -3.611}, "HSE06_with_spin_orbit_shift": {"valence": -6.747, "conduction": -4.297}}, "edges_in_this_cell's_zone": ["0.29 Å⁻¹ from Γ", "Γ"], "gap_eV": 2.45, "least_direct_gap_eV": 2.702, "vacuum_rise_from_far_to_facing_side_eV": 0.0, "before_relaxing": {"symbols": ["I", "Pb", "I"], "cell": [[4.4902, 0.0, 0.0], [-2.2451, 3.888627, 0.0], [0.0, 0.0, 17.543427]], "positions": [[0.0, 2.592418, 7.0], [0.0, 0.0, 8.771713], [2.2451, 1.296209, 10.543427]]}, "relaxed": {"symbols": ["I", "Pb", "I"], "cell": [[4.564774, 0.0, 0.0], [-2.282387, 3.95321, 0.0], [0.0, 0.0, 17.767776]], "positions": [[-0.0, 2.635473, 7.0], [-0.0, 0.0, 8.883888], [2.282387, 1.317737, 10.767776]]}}, "alignment": "type II, with electrons in PbI₂ and holes in Mo₀.₂₅W₀.₇₅S₂, 1.64 eV apart", "barriers_from_first_into_second_eV": {"electron": -0.412, "hole": 0.814}, "stack": {"principal_strains": [[-0.01, -0.01], [0.0103, 0.0103]], "spacing_A": 3.592, "rigid_binding_meV_per_A2": 11.69, "rise_of_second_sheet_by_the_dipole_eV": -0.063, "before_relaxing": {"symbols": ["S", "Mo", "S", "S", "W", "S", "S", "W", "S", "S", "W", "S", "S", "Mo", "S", "S", "W", "S", "S", "W", "S", "S", "W", "S", "S", "Mo", "S", "S", "W", "S", "S", "W", "S", "S", "W", "S", "S", "Mo", "S", "S", "W", "S", "S", "W", "S", "S", "W", "S", "S", "Mo", "S", "S", "W", "S", "S", "W", "S", "S", "W", "S", "S", "Mo", "S", "S", "W", "S", "S", "W", "S", "S", "W", "S", "S", "Mo", "S", "S", "W", "S", "S", "W", "S", "S", "W", "S", "I", "Pb", "I", "I", "Pb", "I", "I", "Pb", "I", "I", "Pb", "I", "I", "Pb", "I", "I", "Pb", "I", "I", "Pb", "I", "I", "Pb", "I", "I", "Pb", "I", "I", "Pb", "I", "I", "Pb", "I", "I", "Pb", "I", "I", "Pb", "I"], "cell": [[16.628693, 0.0, 0.0], [8.314346, 14.400872, 0.0], [0.0, 0.0, 24.427434]], "positions": [[15.442493, 10.970287, 7.0], [14.253165, 12.343604, 8.561329], [15.442493, 10.970287, 10.122658], [18.407992, 9.943008, 7.0], [17.220546, 11.309116, 8.561329], [18.407992, 9.943008, 10.122658], [13.065402, 8.914826, 7.002283], [17.812401, 8.233754, 8.561329], [13.065402, 8.914826, 10.120376], [16.035593, 7.88845, 7.0], [14.853131, 9.258875, 8.561329], [16.035593, 7.88845, 10.122658], [21.381312, 8.91302, 7.0], [20.191984, 10.286337, 8.561329], [21.381312, 8.91302, 10.122658], [7.718118, 7.88574, 7.0], [6.530672, 9.251849, 8.561329], [7.718118, 7.88574, 10.122658], [19.004221, 6.857558, 7.002283], [7.122526, 6.176486, 8.561329], [19.004221, 6.857558, 10.120376], [5.345719, 5.831182, 7.0], [4.163257, 7.201607, 8.561329], [5.345719, 5.831182, 10.122658], [10.691438, 6.855752, 7.0], [9.50211, 8.229069, 8.561329], [10.691438, 6.855752, 10.122658], [13.656937, 5.828473, 7.0], [12.469491, 7.194582, 8.561329], [13.656937, 5.828473, 10.122658], [8.314347, 4.800291, 7.002283], [13.061346, 4.119219, 8.561329], [8.314347, 4.800291, 10.120376], [11.284538, 3.773915, 7.0], [10.102076, 5.14434, 8.561329], [11.284538, 3.773915, 10.122658], [16.630257, 4.798485, 7.0], [15.440929, 6.171802, 8.561329], [16.630257, 4.798485, 10.122658], [2.967063, 3.771206, 7.0], [18.408311, 5.137314, 8.561329], [2.967063, 3.771206, 10.122658], [14.253166, 2.743024, 7.002283], [2.371471, 2.061952, 8.561329], [14.253166, 2.743024, 10.120376], [17.223357, 1.716648, 7.0], [16.040896, 3.087072, 8.561329], [17.223357, 1.716648, 10.122658], [5.940383, 2.741217, 7.0], [4.751055, 4.114535, 8.561329], [5.940383, 2.741217, 10.122658], [8.905882, 1.713938, 7.0], [7.718436, 3.080047, 8.561329], [8.905882, 1.713938, 10.122658], [3.563292, 0.685756, 7.002283], [8.310291, 0.004684, 8.561329], [3.563292, 0.685756, 10.120376], [14.847829, 14.060252, 7.0], [5.351021, 1.029805, 8.561329], [14.847829, 14.060252, 10.122658], [11.879202, 0.68395, 7.0], [10.689874, 2.057267, 8.561329], [11.879202, 0.68395, 10.122658], [23.159047, 14.057543, 7.0], [13.657256, 1.022779, 8.561329], [23.159047, 14.057543, 10.122658], [17.816457, 13.02936, 7.002283], [22.563456, 12.348288, 8.561329], [17.816457, 13.02936, 10.120376], [20.786648, 12.002985, 7.0], [19.604186, 13.373409, 8.561329], [20.786648, 12.002985, 10.122658], [9.503674, 13.027554, 7.0], [0.0, 0.0, 8.561329], [9.503674, 13.027554, 10.122658], [12.469173, 12.000275, 7.0], [11.281727, 13.366384, 8.561329], [12.469173, 12.000275, 10.122658], [7.126583, 10.972093, 7.002283], [11.873581, 10.291021, 8.561329], [7.126583, 10.972093, 10.120376], [10.096774, 9.945717, 7.0], [8.914312, 11.316142, 8.561329], [10.096774, 9.945717, 10.122658], [18.857388, 11.616847, 17.427434], [20.776083, 13.463112, 15.543546], [18.217823, 14.201618, 13.659658], [17.578258, 7.185809, 17.427434], [19.496953, 9.032075, 15.543546], [16.938693, 9.770581, 13.659658], [16.299128, 2.754772, 17.427434], [18.217823, 4.601037, 15.543546], [15.659563, 5.339543, 13.659658], [14.380432, 10.509088, 17.427434], [16.299128, 12.355353, 15.543546], [13.740867, 13.093859, 13.659658], [13.101302, 6.07805, 17.427434], [15.019997, 7.924315, 15.543546], [12.461737, 8.662821, 13.659658], [11.822172, 1.647013, 17.427434], [13.740867, 3.493278, 15.543546], [11.182607, 4.231784, 13.659658], [9.903477, 9.401328, 17.427434], [11.822172, 11.247594, 15.543546], [9.263911, 11.9861, 13.659658], [8.624347, 4.970291, 17.427434], [10.543042, 6.816556, 15.543546], [7.984781, 7.555062, 13.659658], [7.345217, 0.539253, 17.427434], [9.263912, 2.385519, 15.543546], [6.705651, 3.124025, 13.659658], [5.426521, 8.293569, 17.427434], [7.345216, 10.139834, 15.543546], [21.415648, 10.87834, 13.659658], [4.147391, 3.862531, 17.427434], [6.066086, 5.708797, 15.543546], [20.136518, 6.447303, 13.659658], [11.182607, 13.832366, 17.427434], [4.786956, 1.277759, 15.543546], [2.228695, 2.016265, 13.659658], [23.334344, 12.724606, 17.427434], [0.31, 0.17, 15.543546], [14.380433, 0.908506, 13.659658]]}, "relaxed": {"symbols": ["S", "Mo", "S", "S", "W", "S", "S", "W", "S", "S", "W", "S", "S", "Mo", "S", "S", "W", "S", "S", "W", "S", "S", "W", "S", "S", "Mo", "S", "S", "W", "S", "S", "W", "S", "S", "W", "S", "S", "Mo", "S", "S", "W", "S", "S", "W", "S", "S", "W", "S", "S", "Mo", "S", "S", "W", "S", "S", "W", "S", "S", "W", "S", "S", "Mo", "S", "S", "W", "S", "S", "W", "S", "S", "W", "S", "S", "Mo", "S", "S", "W", "S", "S", "W", "S", "S", "W", "S", "I", "Pb", "I", "I", "Pb", "I", "I", "Pb", "I", "I", "Pb", "I", "I", "Pb", "I", "I", "Pb", "I", "I", "Pb", "I", "I", "Pb", "I", "I", "Pb", "I", "I", "Pb", "I", "I", "Pb", "I", "I", "Pb", "I", "I", "Pb", "I"], "cell": [[16.628693, 0.0, 0.0], [8.314346, 14.400872, 0.0], [0.0, 0.0, 24.472702]], "positions": [[15.440739, 10.970129, 7.001744], [14.25315, 12.343105, 8.576642], [15.441734, 10.971313, 10.15049], [18.408053, 9.944733, 7.001498], [17.219938, 11.30853, 8.573965], [18.411723, 9.942975, 10.146694], [13.063817, 8.914486, 7.00211], [17.812099, 8.234205, 8.573984], [13.068775, 8.916595, 10.133036], [16.037455, 7.886894, 7.001929], [14.854721, 9.259095, 8.572524], [16.034418, 7.888129, 10.151071], [21.37674, 8.912048, 7.001845], [20.192171, 10.28642, 8.574721], [21.381044, 8.911805, 10.150961], [7.72101, 7.88646, 7.0], [6.528377, 9.253493, 8.571795], [7.717789, 7.88884, 10.132524], [19.005593, 6.856957, 7.003191], [7.12255, 6.175552, 8.573455], [19.000336, 6.858685, 10.14085], [5.345329, 5.8333, 7.001774], [4.162743, 7.201311, 8.576496], [5.347217, 5.830248, 10.150934], [10.692836, 6.854711, 7.001927], [9.504284, 8.229344, 8.57295], [10.69144, 6.85701, 10.153008], [13.659711, 5.832048, 7.001903], [12.469491, 7.194078, 8.574444], [13.655663, 5.829069, 10.151822], [8.314581, 4.799469, 7.006783], [13.062862, 4.120486, 8.571882], [8.314985, 4.80144, 10.150238], [11.282811, 3.7714, 7.000052], [10.101592, 5.145094, 8.574973], [11.284707, 3.768376, 10.133228], [16.629225, 4.798602, 7.002067], [15.441135, 6.172167, 8.576578], [16.634464, 4.796453, 10.142313], [2.967685, 3.767718, 7.001477], [18.410154, 5.13627, 8.57188], [2.970473, 3.773076, 10.150052], [14.251899, 2.743463, 7.004261], [2.37098, 2.061371, 8.577764], [14.251411, 2.745274, 10.147564], [17.221916, 1.716626, 7.001582], [16.03935, 3.085984, 8.574443], [17.21907, 1.713733, 10.14861], [5.938983, 2.743961, 7.000679], [4.750121, 4.116173, 8.572693], [5.933991, 2.739539, 10.138375], [8.9034, 1.713935, 7.001851], [7.718222, 3.080334, 8.576582], [8.90675, 1.714159, 10.151829], [3.563572, 0.686716, 7.003945], [8.311163, 0.004862, 8.574368], [3.565023, 0.685813, 10.147817], [14.850178, 14.056219, 7.001258], [5.350535, 1.02801, 8.571041], [14.850235, 14.062323, 10.146289], [11.882045, 0.685258, 7.001574], [10.6888, 2.054371, 8.571697], [11.87924, 0.686499, 10.151571], [23.159903, 14.055597, 7.001285], [13.65823, 1.022552, 8.576772], [23.163443, 14.052995, 10.145012], [17.816871, 13.03041, 7.003172], [22.564436, 12.346409, 8.574695], [17.814397, 13.025777, 10.141509], [20.786057, 12.003276, 7.002737], [19.603491, 13.375808, 8.573998], [20.78382, 12.006342, 10.144405], [9.50452, 13.029578, 7.000869], [16.628354, 0.000759, 8.570782], [9.503621, 13.034679, 10.141245], [12.470003, 12.000747, 7.003389], [11.28287, 13.368159, 8.574244], [12.466759, 11.997802, 10.148411], [7.127121, 10.97113, 7.004303], [11.871211, 10.290901, 8.572745], [7.127827, 10.970878, 10.149307], [10.093831, 9.946713, 7.001523], [8.91445, 11.316595, 8.57647], [10.095638, 9.942849, 10.152101], [18.857325, 11.616779, 17.470204], [20.77582, 13.464409, 15.60338], [18.219994, 14.206655, 13.734944], [17.578067, 7.185301, 17.470085], [19.498009, 9.032119, 15.60316], [16.93591, 9.770046, 13.731238], [16.299988, 2.754459, 17.469855], [18.218313, 4.601066, 15.602994], [15.654175, 5.343721, 13.73743], [14.380701, 10.510321, 17.470636], [16.298208, 12.355341, 15.60293], [13.740057, 13.092143, 13.733544], [13.102974, 6.078442, 17.47234], [15.019538, 7.923239, 15.604726], [12.454297, 8.659882, 13.746109], [11.823474, 1.646368, 17.471145], [13.740083, 3.494017, 15.604967], [11.181531, 4.238749, 13.748565], [9.903107, 9.402554, 17.472183], [11.821497, 11.246112, 15.604571], [9.261579, 11.978348, 13.737389], [8.624063, 4.96942, 17.472702], [10.542848, 6.816154, 15.607923], [7.988185, 7.550252, 13.749635], [7.345445, 0.538644, 17.470419], [9.263342, 2.386668, 15.60563], [6.71386, 3.126928, 13.741572], [5.425534, 8.293101, 17.471233], [7.346249, 10.139163, 15.605201], [21.418507, 10.874156, 13.734629], [4.146403, 3.86181, 17.470315], [6.067329, 5.708973, 15.605622], [20.142208, 6.446007, 13.735955], [11.182185, 13.833013, 17.470162], [4.786937, 1.277764, 15.603408], [2.230359, 2.016526, 13.730748], [23.334702, 12.725236, 17.470173], [0.309743, 0.170086, 15.602886], [14.377839, 0.912244, 13.734373]]}}, "notes_on_the_results": {"warnings": ["One barrier is too near zero for this method to settle the type of alignment."]}, "run_times": ["HSE06 bands of a free sheet in our DFT code, on 12×12 k-points (3 atoms): 80 s on 16 vCPUs (Intel Xeon).", "HSE06 bands of a free sheet with spin–orbit coupling in our DFT code, on 12×12 k-points (3 atoms): 552 s on 16 vCPUs (Intel Xeon).", "r²SCAN bands of a free sheet with spin–orbit coupling in our DFT code, on 24×24 k-points (3 atoms): 36 s on 16 vCPUs (Intel Xeon).", "single point in r²SCAN+rVV10, in our DFT code, 3 runs (39 to 123 atoms): 26 to 154 s each on 16 vCPUs (AMD EPYC, Intel Xeon)."]}